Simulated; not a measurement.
{"title": "First ligand exchange, on TiN(111), with a full layer of NH in the places of the next N: BCl₃ binds at N–H and loses Cl as HCl", "sort": "first ligand exchange", "process": "Steps of this sort occur in a precursor's half-cycle of atomic layer deposition. These molecules and this surface are one of many combinations that were calculated for comparison, and need not be a working process.", "equation": "N–H* + BCl₃ → N–BCl₂* + HCl", "notation": "A star marks what is bound to the surface.", "surface": "TiN(111), with a full layer of NH in the places of the next N", "molecules": ["BCl₃, boron trichloride", "HCl, hydrogen chloride"], "series": [{"series": "on several surfaces: BCl₃ binds at X–H and loses Cl as HCl", "what_changes": "the surface", "here": "TiN(111), with a full layer of NH in the places of the next N"}, {"series": "on TiN(111), with a full layer of NH in the places of the next N: MCl₃ binds at N–H and loses Cl as HCl", "what_changes": "the central atom M", "here": "B"}], "method": {"slab": "The slab was cut from the bulk crystal, with 7 atomic layers, of which 4 are Ti. The lowest 3 are held at the bulk's places. A held layer of O covers its back. The cell has r²SCAN+rVV10's own lattice constants. The full, ordered layer is an idealised ending. For this record DFT relaxed all but the 48 held atoms of the slab's 120 (Ti₄₈N₄₈H₁₂O₁₂), in a periodic cell of 10.35 by 10.35 Å at 120° (0.93 nm²) that is 25 Å high.", "dft": "Plane-wave PAW DFT in our DFT code, with a cutoff of 540 eV (around which the plane waves fade out), a 3×3 mesh of k-points shifted from Γ by 0.5 and 0.5 of a step, Gaussian smearing of 0.2 eV and a dipole correction. Each gas is one molecule in a box, at the same cutoff. Structures were converged on r²SCAN+rVV10's own forces, to 0.03 eV/Å unless a doubt says otherwise, by our optimiser, in which a learned potential only chooses the next point. Each energy is then a single point with a search for lower electronic states, magnetic ones included. The values in rev-vdW-DF2 and RPBE are such single points on r²SCAN+rVV10's structures, and not those methods' own minima or saddles. RPBE has no dispersion term, so can put a state that dispersion binds, as it does a large adsorbed molecule, far too high.", "search": "Paths were searched with the potential PET-MAD (PET-MAD-S 1.6, learned from r²SCAN without spin), with D3(BJ) added. From 6 choices of reacting atoms it relaxed 195 poses with the bonds half made, tried to climb from 8 of them to saddles, and drove the bonds from 20 other starts, and found 24 paths, repeats included. The choices were of these sorts: at an NH bonded to three Ti, with that group's own hydrogen; at an NH bonded to three Ti, with the proton of a neighbour, an NH bonded to three Ti. A second learned potential made 127 further searches for saddles and relaxed 200 poses of the adsorbed gas. 4 of the lowest paths were then tried in DFT. The record gives one that runs downhill from the gas if there is one, and otherwise the lowest, preferring those without side reactions. Each saddle has a negative curvature in DFT, and was followed down on both sides. A lower path, or another reaction altogether, may exist. Any barrier between the gas and the path's start wasn't searched for in DFT.", "zero_point_terms": "They are harmonic, from the vibrations of 9 atoms at and around the reacting bonds, with all the others held. Each is for r²SCAN+rVV10's own states, and needn't suit a method whose value is between others.", "warnings": "The optimiser's points go through the program's interface for dynamics, which can warn of a trajectory's energy whenever the search jumps to an unrelated structure. A real change of electronic state at a given structure shows against its single point, and is then listed as a doubt."}, "known_errors": ["This sort of step missed our check against measurements. Against 4 measured apparent activation energies, of silanes with silica's OH and of water with Al–CH₃, with zero-point terms added, r²SCAN+rVV10 was off by 0.27 eV on average (31% of their mean size), and too low in 2. On the same structures the error was 0.26 eV (30%) in HSE06-D3(BJ), 0.28 eV (33%) in rev-vdW-DF2, 0.48 eV (56%) in RPBE. Of 5 differences over 0.3 eV between those cases, r²SCAN+rVV10 had the right sign in 3, and was off by 0.45 eV (55%) on average. One reference was measured in supercritical CO₂, and one is our slope through two measured rates. No barrier of a metal precursor, or on a nitride, was checked. As a rough test of energies, one molecule's ligand exchanges in r²SCAN+rVV10 released this share of a whole cycle's measured heat, which includes the film's condensation: 72% for Al₂O₃.", "In 97 random steps of this kind, searched with one potential, a second search with twice the tries found a path more than 0.1 eV lower, or one with no barrier, in 16, where barriers averaged 0.9 eV. Three slower ones hadn't ended, and neither search can find a mechanism that wasn't among its routes.", "On our structures, mostly of non-metals, VASP's single points repeated 133 of r²SCAN+rVV10's barriers to 0.008 eV on average (1% of their mean size), and 159 reaction energies to 0.012 eV (1%). A finer k-mesh moved such values by under 0.01 eV on average (under 1%), and by 0.17 eV at most.", "Energies are electronic ones, extrapolated to no smearing, with no zero-point, thermal or entropy terms and no spin–orbit coupling. They hold for this slab and coverage, and the slab's size wasn't varied for this case."], "reacting_bonds": {"site_and_mechanism": "at an NH bonded to three Ti, with that group's own hydrogen", "bonds_to_form": ["H98–Cl122", "B121–N97"], "bonds_to_break": ["N97–H98"], "bonds_free_to_break_or_stay": ["B121–Cl122"]}, "outcome": "Two saddles were found on the path.", "values": [{"quantity": "barrier", "definition": "The energy of saddle 2 less that of intermediate 1. It's the path's largest rise from a minimum to a later saddle.", "eV": {"r²SCAN+rVV10": 0.8, "rev-vdW-DF2": 0.78, "RPBE": 0.86}, "agreement": "The slab's 2 methods with dispersion span 0.02 eV, or 3% of r²SCAN+rVV10's value.", "zero_point_term_to_add_eV": {"r²SCAN+rVV10": -0.16}}, {"quantity": "saddle's energy from the gas", "definition": "The energy of saddle 1 less that of the reactants apart. It's negative where the saddle lies below the gas's level. In RPBE, another of the path's saddles or minima gives a larger value, which is the one given.", "eV": {"r²SCAN+rVV10": -0.1, "rev-vdW-DF2": -0.05, "RPBE": 1.02}, "agreement": "The slab's 2 methods with dispersion agree on the sign, and span 0.05 eV. RPBE, without dispersion, has the opposite sign to r²SCAN+rVV10.", "zero_point_term_to_add_eV": {"r²SCAN+rVV10": -0.02}}, {"quantity": "reverse barrier", "definition": "The energy of saddle 1 less that of the path's end. It's the largest such rise on the way back from the path's end. In RPBE, another of the path's saddles or minima gives a larger value, which is the one given.", "eV": {"r²SCAN+rVV10": 1.04, "rev-vdW-DF2": 1.03, "RPBE": 1.2}, "agreement": "The slab's 2 methods with dispersion span 0.01 eV, or 1% of r²SCAN+rVV10's value.", "zero_point_term_to_add_eV": {"r²SCAN+rVV10": 0.04}}, {"quantity": "largest rise", "definition": "Each method's own largest rise from one state to a later one, between the reactants and the products, among the states that it calculated. In r²SCAN+rVV10 it's from intermediate 1 to saddle 2.", "eV": {"r²SCAN+rVV10": 0.8, "rev-vdW-DF2": 0.78, "RPBE": 1.02}, "agreement": "The slab's 2 methods with dispersion span 0.02 eV, or 3% of r²SCAN+rVV10's value.", "zero_point_term_to_add_eV": {"r²SCAN+rVV10": -0.16}}, {"quantity": "adsorption energy", "definition": "The energy of intermediate 1 less that of the reactants apart. It's negative where the gas binds. In that state N97–B121 formed already, though none of the step's bonds has parted. But that state lies past the path's highest saddle, so it isn't the one in which the gas first binds. Only places near the reacting sites were searched.", "eV": {"r²SCAN+rVV10": -1.02, "rev-vdW-DF2": -0.94, "RPBE": 0.16}, "agreement": "The slab's 2 methods with dispersion agree on the sign, and span 0.08 eV, or 8% of r²SCAN+rVV10's value. RPBE, without dispersion, has the opposite sign to r²SCAN+rVV10.", "zero_point_term_to_add_eV": {"r²SCAN+rVV10": 0.04}}, {"quantity": "reaction energy", "definition": "The energy of the products apart less that of the reactants apart. It's negative where the step releases energy. The surface after was relaxed from this path's end, and may not be in its lowest form.", "eV": {"r²SCAN+rVV10": -0.81, "rev-vdW-DF2": -0.77, "RPBE": -0.15}, "agreement": "The slab's 2 methods with dispersion agree on the sign, and span 0.04 eV, or 5% of r²SCAN+rVV10's value. RPBE, without dispersion, has the same sign as r²SCAN+rVV10.", "zero_point_term_to_add_eV": {"r²SCAN+rVV10": -0.09}}, {"quantity": "reaction energy before anything leaves", "definition": "The energy of the path's end less that of the reactants apart.", "eV": {"r²SCAN+rVV10": -1.14, "rev-vdW-DF2": -1.08, "RPBE": -0.19}, "agreement": "The slab's 2 methods with dispersion agree on the sign, and span 0.06 eV, or 5% of r²SCAN+rVV10's value. RPBE, without dispersion, has the same sign as r²SCAN+rVV10.", "zero_point_term_to_add_eV": {"r²SCAN+rVV10": -0.05}}, {"quantity": "desorption energy of what leaves", "definition": "The energy of the products apart less that of the path's end. It includes the surface's relaxation afterwards, and no barrier to it was searched for.", "eV": {"r²SCAN+rVV10": 0.33, "rev-vdW-DF2": 0.31, "RPBE": 0.03}, "agreement": "The slab's 2 methods with dispersion agree on the sign, and span 0.02 eV, or 6% of r²SCAN+rVV10's value.", "zero_point_term_to_add_eV": {"r²SCAN+rVV10": -0.04}}], "rate_constants": {"about": "log₁₀ of rates in s⁻¹ over one saddle at one site, by harmonic transition-state theory. Each takes its method's energies, and r²SCAN+rVV10's quantum vibrations of the atoms that the zero-point terms cover, with those under 50 cm⁻¹ raised to that. The spread is that of the methods with dispersion. It isn't the whole error, since tunnelling, other paths, anharmonic motion and the other atoms' entropy are left out. None is given where a barrier is too low for the theory, or from a molecule that the method binds by under 3kT. They haven't been checked against measurements, and aren't rates of growth or etching.", "tables": [{"of": "From the gas over saddle 1. It's for a free site and an ideal gas at 1 Torr, and holds while adsorbed molecules mostly desorb again. None is given where they would mostly fill the site. In RPBE another saddle or minimum gives a larger rise, so there the step is probably slower.", "rates": [{"celsius": 100, "log10_per_second": {"r²SCAN+rVV10": null, "rev-vdW-DF2": 1.8, "RPBE": -10.4}}, {"celsius": 200, "log10_per_second": {"r²SCAN+rVV10": 2.3, "rev-vdW-DF2": 1.8, "RPBE": -7.9}, "spread_in_decades": 0.5}, {"celsius": 300, "log10_per_second": {"r²SCAN+rVV10": 2.2, "rev-vdW-DF2": 1.8, "RPBE": -6.1}, "spread_in_decades": 0.4}, {"celsius": 400, "log10_per_second": {"r²SCAN+rVV10": 2.2, "rev-vdW-DF2": 1.9, "RPBE": -4.9}, "spread_in_decades": 0.3}]}, {"of": "From intermediate 1 over saddle 2. The molecule can desorb instead, so this doesn't rank gases by how readily they react.", "rates": [{"celsius": 100, "log10_per_second": {"r²SCAN+rVV10": 4.1, "rev-vdW-DF2": 4.5, "RPBE": null}, "spread_in_decades": 0.4}, {"celsius": 200, "log10_per_second": {"r²SCAN+rVV10": 6.0, "rev-vdW-DF2": 6.3, "RPBE": null}, "spread_in_decades": 0.3}, {"celsius": 300, "log10_per_second": {"r²SCAN+rVV10": 7.3, "rev-vdW-DF2": 7.5, "RPBE": null}, "spread_in_decades": 0.2}, {"celsius": 400, "log10_per_second": {"r²SCAN+rVV10": 8.2, "rev-vdW-DF2": 8.4, "RPBE": null}, "spread_in_decades": 0.2}]}, {"of": "Backwards from the path's end over saddle 1. The molecule can desorb instead, so this doesn't rank gases by how readily they react. In RPBE another saddle or minimum gives a larger rise, so there the step is probably slower.", "rates": [{"celsius": 100, "log10_per_second": {"r²SCAN+rVV10": -2.2, "rev-vdW-DF2": -2.1, "RPBE": null}, "spread_in_decades": 0.1}, {"celsius": 200, "log10_per_second": {"r²SCAN+rVV10": 0.8, "rev-vdW-DF2": 1.0, "RPBE": null}, "spread_in_decades": 0.2}, {"celsius": 300, "log10_per_second": {"r²SCAN+rVV10": 2.8, "rev-vdW-DF2": 2.9, "RPBE": null}, "spread_in_decades": 0.1}, {"celsius": 400, "log10_per_second": {"r²SCAN+rVV10": 4.2, "rev-vdW-DF2": 4.3, "RPBE": null}, "spread_in_decades": 0.1}]}]}, "notes": ["A separate search over sites and conformers found no product of this equation alone that lies more than 0.05 eV below this path's."], "states": {"about": "All of these are r²SCAN+rVV10's, unless a key names another method. An atom's number is its place in the cell, and a bonded neighbour is any atom within about 1.3 times the sum of the covalent radii, which at a saddle can be a mere contact. Energies count from the surface before the step, with any arriving gas far away. An imaginary wavenumber is from DFT's curvature along a direction that the optimiser's model gave, so its size is a lower limit. Stiff vibrations are the harmonic ones above 1300 cm⁻¹, of the atoms around the reacting bonds alone. Where a molecule has no bound empty level, its LUMO is a state of its box. The dipole is the whole cell's, and is positive where its positive end is on top.", "in_order": [{"state": "the surface before the step", "is": "a minimum", "lengths_Å": {"N97–H98": 1.01}, "stiff_vibrations_per_cm": [3514], "bonded_neighbours_Å": {"N97": "H98 1.01, Ti82 2.03, Ti79 2.03, Ti83 2.03", "H98": "N97 1.01"}, "bader_charges_e": {"N97": -1.45, "H98": 0.35}, "work_function_eV": 2.49, "dipole_e_Å": 1.76}, {"state": "the arriving gas", "is": "a molecule of BCl₃", "lengths_Å": {"B121–Cl122": 1.74}, "bonded_neighbours_Å": {"B121": "Cl122 1.74, Cl123 1.74, Cl124 1.74", "Cl122": "B121 1.74"}, "bader_charges_e": {"B121": 2.12, "Cl122": -0.71}, "homo_lumo_gap_eV": {"r²SCAN+rVV10": 5.6}}, {"state": "the path's start", "is": "a minimum", "energy_eV": -0.37, "lengths_Å": {"H98–Cl122": 2.84, "B121–N97": 3.45, "N97–H98": 1.01, "B121–Cl122": 1.75}, "stiff_vibrations_per_cm": [3506], "bonded_neighbours_Å": {"N97": "H98 1.01, Ti83 2.02, Ti82 2.02, Ti79 2.03", "H98": "N97 1.01", "B121": "Cl123 1.74, Cl124 1.74, Cl122 1.75", "Cl122": "B121 1.75"}, "bader_charges_e": {"N97": -1.44, "H98": 0.34, "B121": 2.08, "Cl122": -0.72, "sum over the atoms from the gas": -0.06}, "work_function_eV": 2.77, "dipole_e_Å": 1.62}, {"state": "saddle 1", "is": "a saddle", "energy_eV": -0.1, "lengths_Å": {"H98–Cl122": 2.53, "B121–N97": 2.44, "N97–H98": 1.02, "B121–Cl122": 1.78}, "angles_deg": {"N97–H98–Cl122": 122, "B121–Cl122–H98": 56, "H98–N97–B121": 61, "Cl122–B121–N97": 97}, "imaginary_wavenumber_per_cm": 271, "stiff_vibrations_per_cm": [3381], "bonded_neighbours_Å": {"N97": "H98 1.02, Ti83 2.04, Ti82 2.07, Ti79 2.22", "H98": "N97 1.02, Ti79 2.14", "B121": "Cl123 1.77, Cl124 1.77, Cl122 1.78", "Cl122": "B121 1.78"}, "bader_charges_e": {"N97": -1.45, "H98": 0.35, "B121": 2.04, "Cl122": -0.72}, "work_function_eV": 3.44, "dipole_e_Å": 1.27, "other_bonds_since_the_reactants": "Ti79–H98 formed"}, {"state": "intermediate 1", "is": "a minimum", "energy_eV": -1.02, "lengths_Å": {"H98–Cl122": 2.4, "B121–N97": 1.54, "N97–H98": 1.04, "B121–Cl122": 1.91}, "stiff_vibrations_per_cm": [1355, 3081], "bonded_neighbours_Å": {"N97": "H98 1.04, B121 1.54, Ti82 2.21, Ti83 2.25, Ti79 2.38", "H98": "N97 1.04, Ti79 2.04", "B121": "N97 1.54, Cl123 1.88, Cl124 1.90, Cl122 1.91", "Cl122": "B121 1.91"}, "bader_charges_e": {"N97": -1.74, "H98": 0.36, "B121": 2.1, "Cl122": -0.71}, "work_function_eV": 4.8, "dipole_e_Å": 0.57, "other_bonds_since_the_reactants": "Ti79–H98 formed"}, {"state": "saddle 2", "is": "a saddle", "energy_eV": -0.22, "lengths_Å": {"H98–Cl122": 1.64, "B121–N97": 1.42, "N97–H98": 1.34, "B121–Cl122": 2.86}, "angles_deg": {"N97–H98–Cl122": 166, "B121–Cl122–H98": 35, "H98–N97–B121": 80, "Cl122–B121–N97": 80}, "imaginary_wavenumber_per_cm": 1104, "bonded_neighbours_Å": {"N97": "H98 1.34, B121 1.42, Ti82 2.21, Ti79 2.21, Ti83 2.37", "H98": "N97 1.34, Cl122 1.64", "B121": "N97 1.42, Cl124 1.81, Cl123 1.81", "Cl122": "H98 1.64"}, "bader_charges_e": {"N97": -1.95, "H98": 0.43, "B121": 2.15, "Cl122": -0.61}, "work_function_eV": 4.54, "dipole_e_Å": 0.71}, {"state": "the path's end", "is": "a minimum", "energy_eV": -1.14, "lengths_Å": {"H98–Cl122": 1.3, "B121–N97": 1.37, "N97–H98": 3.97, "B121–Cl122": 4.05}, "stiff_vibrations_per_cm": [1359, 2712], "bonded_neighbours_Å": {"N97": "B121 1.37, Ti82 2.11, Ti83 2.12, Ti79 2.12", "H98": "Cl122 1.30", "B121": "N97 1.37, Cl124 1.81, Cl123 1.85", "Cl122": "H98 1.30"}, "bader_charges_e": {"N97": -1.97, "H98": 0.34, "B121": 2.14, "Cl122": -0.35}, "work_function_eV": 3.75, "dipole_e_Å": 1.11}, {"state": "the surface after the step", "is": "a minimum", "lengths_Å": {"B121–N97": 1.37}, "stiff_vibrations_per_cm": [1339], "bonded_neighbours_Å": {"N97": "B121 1.37, Ti82 2.11, Ti79 2.12, Ti83 2.12", "B121": "N97 1.37, Cl124 1.82, Cl123 1.82"}, "bader_charges_e": {"N97": -1.97, "B121": 2.15}, "work_function_eV": 3.64, "dipole_e_Å": 1.17}, {"state": "the leaving gas", "is": "a molecule of HCl", "lengths_Å": {"H98–Cl122": 1.28}, "stiff_vibrations_per_cm": [2972], "bonded_neighbours_Å": {"H98": "Cl122 1.28", "Cl122": "H98 1.28"}, "bader_charges_e": {"H98": 0.29, "Cl122": -0.29}, "homo_lumo_gap_eV": {"r²SCAN+rVV10": 7.77}}]}, "structures": {"about": "Positions in Å of the reacting groups and the atoms that hold them, with the vacuum along +z. The slab is periodic in its plane, so two bonded atoms may be printed a cell apart. The minima and saddles are r²SCAN+rVV10's.", "the path's start": "Ti79 0.86 7.47 14.27; Ti82 3.45 5.98 14.29; Ti83 3.45 8.96 14.29; N97 2.59 7.47 15.35; H98 2.51 7.46 16.36; B121 3.10 7.50 18.76; Cl122 2.23 5.99 18.77; Cl123 4.85 7.50 18.78; Cl124 2.22 9.01 18.77", "saddle 1": "Ti79 0.83 7.48 14.23; Ti82 3.46 5.98 14.31; Ti83 3.44 8.95 14.35; N97 2.64 7.46 15.50; H98 1.84 7.28 16.11; B121 2.94 7.51 17.93; Cl122 2.07 5.99 18.28; Cl123 4.68 7.51 18.22; Cl124 2.04 9.01 18.26", "saddle 2": "Ti79 0.84 7.47 14.32; Ti82 3.46 5.96 14.32; Ti83 3.47 8.99 14.29; N97 2.53 7.37 15.74; H98 2.01 6.47 16.60; B121 2.88 7.97 16.98; Cl122 1.53 5.63 17.92; Cl123 4.34 7.58 17.96; Cl124 1.80 9.04 17.96", "the path's end": "Ti79 0.84 7.47 14.29; Ti82 3.46 5.96 14.27; Ti83 3.45 8.98 14.29; N97 2.60 7.45 15.50; H98 1.19 5.48 18.65; B121 2.56 7.49 16.86; Cl122 -0.01 4.99 18.74; Cl123 3.28 6.21 17.98; Cl124 1.83 8.75 17.94"}, "run_times": ["search for the step's paths with the learned potential PET-MAD and D3(BJ) (124 atoms): 3,485 s on 16 vCPUs (AMD EPYC).", "first guesses at the step's saddles with the learned potential PET-MAD and D3(BJ) (124 atoms): 219 s on 16 vCPUs (Intel Xeon).", "searches for saddles and their ends with a learned potential, and not DFT, 3 runs (124 atoms): 8 to 267 s each on one shared H100.", "turning groups about their bonds, with no energies: 3 s on 4 vCPUs (AMD EPYC).", "relaxations with a learned potential, and not DFT, 2 runs (122 to 124 atoms): 16 to 28 s each on one shared H100.", "checks of the proposed structures with the learned potential PET-MAD and D3(BJ), 2 runs (124 atoms): 26 to 273 s each on 8 vCPUs (AMD EPYC, Intel Xeon).", "r²SCAN+rVV10 relaxation in our DFT code, with the learned potential PET-MAD choosing the steps, 7 runs (120 to 124 atoms): 133 to 292 s each on 16 vCPUs (AMD EPYC, Intel Xeon).", "r²SCAN+rVV10 single point in our DFT code, with a search for lower electronic states, 12 runs (120 to 124 atoms): 461 to 1,823 s each on 16 vCPUs (AMD EPYC, AMD EPYC 9755, Intel Xeon).", "r²SCAN+rVV10 relaxation of a molecule in our DFT code, with the learned potential PET-MAD choosing the steps, 2 runs (2 to 4 atoms): 12 to 16 s each on 8 vCPUs (AMD EPYC).", "r²SCAN+rVV10 single point of a molecule in our DFT code, with a search for lower electronic states, 2 runs (2 to 4 atoms): 18 to 22 s each on 8 vCPUs (AMD EPYC, Intel Xeon).", "r²SCAN+rVV10 search for saddles and their ends in our DFT code, with the learned potential PET-MAD choosing the steps (124 atoms): 13,123 s on 16 vCPUs (AMD EPYC).", "search for the lowest product with the learned potential PET-MAD and D3(BJ) (124 atoms): 226 s on 16 vCPUs (AMD EPYC).", "rev-vdW-DF2 single point of a molecule in our DFT code, with a search for lower electronic states, 2 runs (2 to 4 atoms): 10 to 18 s each on 8 vCPUs (AMD EPYC).", "RPBE single point of a molecule in our DFT code, with a search for lower electronic states, 2 runs (2 to 4 atoms): 11 s each on 8 vCPUs (AMD EPYC 9755, Intel Xeon).", "rev-vdW-DF2 single point in our DFT code, with a search for lower electronic states (120 atoms): 307 s on 16 vCPUs (AMD EPYC).", "RPBE single point in our DFT code, with a search for lower electronic states (120 atoms): 309 s on 16 vCPUs (AMD EPYC).", "rev-vdW-DF2 single points on 6 structures in our DFT code, with a search for lower electronic states (124 atoms): 2,376 s on 16 vCPUs (AMD EPYC).", "RPBE single points on 6 structures in our DFT code, with a search for lower electronic states (124 atoms): 2,704 s on 16 vCPUs (AMD EPYC).", "r²SCAN+rVV10 force constants by finite differences in our DFT code, 7 runs (120 to 124 atoms): 890 to 3,022 s each on 16 vCPUs (AMD EPYC, AMD EPYC 9755).", "r²SCAN+rVV10 force constants by finite differences in our DFT code, 2 runs (2 to 4 atoms): 20 to 77 s each on 8 vCPUs (AMD EPYC, Intel Xeon)."]}